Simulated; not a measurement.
{"formula": "Sr4SbTe2Br", "space_group": "I4/mmm", "property": "electric field gradients and quadrupole couplings", "method": {"name": "r²SCAN+rVV10", "program": "dft", "known_error": "In our tests on 74 crystals, 83 quadrupole couplings of various elements lay typically 10% from the measured ones, and within 25% four times in five, though small ones can be far off."}, "notes": ["The gradients are for atoms at rest. Vzz is the tensor's principal value of largest size. A coupling is the size of eQVzz/h, for the isotope's tabulated quadrupole moment Q (Stone, IAEA, INDC(NDS)-0833, 2021). A site's number counts its element's sites in the structure's order.", "Spin–orbit coupling is left out, which can move the gradients at and beside Sb and Te. In our tests it moved some heavy elements' by next to nothing, and Bi's in Bi₂Se₃ by over half.", "The remaining notes are on the crystal's structure and ground state.", "The gap in r²SCAN+rVV10 is typically 20 to 30% too narrow, by our tests.", "With spin–orbit coupling a gap in r²SCAN+rVV10 is usually too narrow, so it needn't be nearer the real one than the gap without."], "caution": "Some of these results are doubtful; see the notes after them.", "values": {"sites": {"Sr1": {"Vzz_1e21_V_per_m2": 8.4, "asymmetry": 0.85, "isotope": "87Sr", "quadrupole_coupling_size_MHz": 61.9, "highest_NQR_line_MHz": 9.7}, "Sr2": {"Vzz_1e21_V_per_m2": 1.97, "asymmetry": 0.0, "isotope": "87Sr", "quadrupole_coupling_size_MHz": 14.6, "highest_NQR_line_MHz": 2.43}, "Sb": {"Vzz_1e21_V_per_m2": -5.38, "asymmetry": 0.0, "isotope": "121Sb", "quadrupole_coupling_size_MHz": 70.7, "highest_NQR_line_MHz": 21.2}, "Te": {"Vzz_1e21_V_per_m2": 1.69, "asymmetry": 0.0}, "Br": {"Vzz_1e21_V_per_m2": 0.48, "asymmetry": 0.0, "Vzz_axis": "along c (towards a neighbouring Sr)", "isotope": "79Br", "quadrupole_coupling_size_MHz": 3.59, "highest_NQR_line_MHz": 1.79}}}, "structure": {"cell": {"a": 6.599, "c": 13.363}, "sites": [["Sr", "4c", 0, 0.5, 0], ["Sr", "4e", 0, 0, 0.2402], ["Sb", "2a", 0, 0, 0], ["Te", "4d", 0, 0.5, 0.25], ["Br", "2b", 0, 0, 0.5]], "relaxed_in": "r²SCAN+rVV10", "starting_structure": "a calculated one from the Alexandria database"}, "ground_state": {"method": "r²SCAN+rVV10", "program": "dft", "energy_above_hull_meV_per_atom": 10, "magnetic_order": "none"}, "notes_on_the_results": {"notes": ["By Löwdin's projections, Br's p orbital along the axis of Vzz holds 1.80 electrons, and the two across it 1.80 each on average. These counts move charge from anions to cations, so they compare only between sites with like neighbours, and to about 0.03 electron. In our tests an imbalance of under 0.2 electron followed the gradient poorly.", "Where the asymmetry is near 1, Vzz's sign and axis say little."]}, "run_times": {"this_property": ["r²SCAN+rVV10 single point with electric field gradients (8 atoms, 147 k-points): 28 s on 4 vCPUs (Intel Xeon).", "r²SCAN+rVV10 single point (8 atoms, 147 k-points): 35 s on 4 vCPUs (Intel Xeon).", "Together these used 4.2 vCPU-minutes."]}}